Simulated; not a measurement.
{"formula": "Ni2InGeO6", "space_group": "P1", "property": "effective masses", "method": {"name": "r²SCAN+U without spin–orbit coupling or phonons, as the bare bands' conductivity masses, averaged over each edge's carriers at 300 K", "program": "The DFT code and BoltzTraP2 26.3.1"}, "notes": ["A carrier's mass is the harmonic mean over directions.", "The distance to the next band is the least at one k-point, among the states within 0.1 eV of the edge.", "Spin–orbit coupling on its heavy atoms can change the masses markedly.", "The moments are held in their order, which a real crystal may have lost at 300 K. Another order, even of nearly the same energy, can halve or double a heavy mass.", "These masses can depend strongly on the U, and with the same U two codes differed by a quarter in one of our tests. Real carriers in such a crystal may hop as small polarons, which are left out.", "The remaining notes are on the crystal's structure and ground state.", "In our tests on oxides of divalent Mn or Ni, the gap in r²SCAN with a U was mostly too narrow, by up to 1.8 eV.", "r²SCAN+U can choose the wrong magnetic order, or give one to a crystal that really has none."], "caution": "Some of these results are doubtful; see the notes after them.", "values": {"electron_mass_mₑ": 4.5, "electron_masses_by_direction_mₑ": {"at 6° from c": 2.1, "at 12° from a": 6.1, "at 10° from the normal to the ac plane": 30}, "electron_density_of_states_mass_mₑ": 8.3, "effective_density_of_conduction_states_at_300_K_per_cm3": 6e+20, "distance_to_the_next_conduction_band_of_its_spin_eV": 1.8, "hole_mass_mₑ": 5.5, "hole_masses_by_direction_mₑ": {"at 17° from the normal to the ab plane": 3.8, "at 20° from [011]": 5.0, "at 2° from a": 12}, "hole_density_of_states_mass_mₑ": 6.7, "effective_density_of_valence_states_at_300_K_per_cm3": 4.4e+20, "distance_to_the_next_valence_band_of_its_spin_eV": 0.27}, "structure": {"cell": {"a": 4.993, "b": 5.043, "c": 5.401, "alpha": 62.63, "beta": 89.74, "gamma": 61.43}, "sites": [["Ni", "1a", 0, 0, 0], ["Ni", "1a", 0.4922, 0.0226, 0.4655], ["In", "1a", 0.2086, 0.5864, 0.6138], ["Ge", "1a", 0.6927, 0.6116, 0.0723], ["O", "1a", 0.0703, 0.1508, 0.253], ["O", "1a", 0.2958, 0.0766, 0.7996], ["O", "1a", 0.425, 0.506, 0.2722], ["O", "1a", 0.6251, 0.5116, 0.7882], ["O", "1a", 0.7895, 0.8068, 0.2593], ["O", "1a", 0.8809, 0.8331, 0.798]], "relaxed_in": "r²SCAN+U (U = 2.4 eV on Ni)", "starting_structure": "a calculated one from the Alexandria database"}, "ground_state": {"method": "r²SCAN+U", "program": "dft", "energy_above_hull_meV_per_atom": 76, "magnetic_order": "antiferromagnetic"}, "notes_on_the_results": {"notes": ["The gap of these bands, 0.71 eV, is well under HSE06's, 2.06, but HSE06 can overstate the gaps of such compounds, so either may be the nearer.", "The magnetic cell is twice as large as the crystal's primitive cell. That folds the bands, so the next band can be the same one, brought from another wavevector."], "on_the_method": {"known_error": "We have no test on magnets or on bands as narrow as its electrons' and holes', whose masses depend strongly on the functional and the U, and whose real carriers often hop as small polarons."}}, "run_times": {"this_property": ["r²SCAN+U single point with band energies, 6 runs (20 atoms, 192 k-points, spin-polarised): from 27 s (bands at 1 k-point) to 1.8 min (bands at 320 k-points) on 16 vCPUs (AMD EPYC), summing to 7.0 min.", "BoltzTraP2, band interpolation and Boltzmann transport (20 atoms, 6 bands, 426 irreducible k-points): 11 s on 4 vCPUs (AMD EPYC).", "Together these used 1.9 vCPU-hours."]}}